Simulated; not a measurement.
{"property": "hyperfine couplings of a paramagnetic defect, as ESR and ENDOR would see them", "host": "monoclinic HfO₂", "formula": "HfO2", "defect": "Lu on a site of Hf next to Lu on a site of Hf", "symbol": "Lu_Hf–Lu_Hf", "charge": -1, "spin_S": "1/2", "method": "Every coupling is calculated by DFT, and not measured, in the plane-wave PAW program VASP 6.6.1 (a patched build), with the tensors as in Szász, Hornos, Marsman and Gali (Phys. Rev. B 88, 075202). Each is under its method's name: the screened hybrid HSE06; DD-PBE0, an unscreened hybrid with a share of 1/ε∞ = 0.22 of exact exchange (with ε∞ from r²SCAN in our DFT code); the meta-GGA r²SCAN; or the GGA PBEsol. With less exact exchange a trapped carrier tends to spread further. The cell has 144 sites, on r²SCAN's lattice from our DFT code, with the Γ point alone, a cutoff of 400 eV and the PAW files Hf_sv, Lu and O. The starting structure and the spin came from an earlier search over sites, shapes and spins, in r²SCAN and HSE06 in our DFT code. HSE06 relaxed it at that spin, aiming at forces under 0.05 eV/Å. Each method was then made self-consistent at that one structure and spin, from HSE06's orbitals. The contact term includes VASP's perturbative term for the core's polarisation at O, which VASP finds with a GGA's potential in every method. It leaves out the frozen core's polarisation at Hf and Lu. No quadrupole coupling is given for Lu and Hf, as the field gradient there depends too much on the PAW file or on spin–orbit coupling. The calculation is scalar-relativistic, with no spin–orbit coupling, and so has no g shift and no orbital term. It has no vibrations either. Nuclear spins, moments and abundances are from EasySpin's table, after Stone (IAEA INDC(NDS)-0658 and 0650).", "lab_check": "For nuclei other than transition-metal guests' own, the method passed its check against 73 measured couplings of 45 centres: HSE06's median error in a coupling's size was 7%, with 65 within 30%. DD-PBE0's was 7%, r²SCAN's 10% and PBEsol's 19%. HSE06's median error in 16 measured quadrupole couplings' sizes was 8%, and 58 of 71 centres had the point group of their source's model. Signs weren't checked, and many of the measured values were read from abstracts or from others' tables. Another 8 measured centres have no finished calculation.", "known_error": "In tests in HSE06 on a few centres, the largest coupling of the atom with the most spin changed by up to 7% in a cell twice as large (5 centres, in SiC, AlN, Si₃N₄ and HfO₂), by up to 3% with a higher cutoff and finer grids (9 centres), and by under 1% when relaxed further (10). In the first two of those tests, weaker couplings changed by up to 11% and 6%. All of those were at the Γ point. For five more centres in smaller cells of InGaZnO₄, In₂O₃ and ZnO, three of them at a mean-value point, the higher cutoff and finer grids changed none by over 4%. In narrower gaps the spin reaches further, and the errors are larger: for Se⁺ in Si, in PBEsol, 512 sites on a mesh changed the nearest Si's coupling by about 20%, and a weaker one by over a factor of two. Each PAW file was tested on a few small radicals or free ions, against all-electron X2C in PySCF in the same functional, with the coupling's operator by our own code. Each isotope below has VASP's error in a for the worst test with s-like spin, and for the worst with pure p or d spin, whose a comes from polarisation alone, where there was such a test. Those errors are percentages of the all-electron HSE06 value, and a positive one lies on the side away from zero. With p or d spin, much of r²SCAN's and PBEsol's difference from HSE06 in a is this error in the core's treatment, so b and the atoms' spins compare the functionals more fairly. The field gradients weren't tested in that way. Quadrupole couplings of B, Zn, Ga, Ge and In may be somewhat off. Searching 61 defects again, with three times the random moves, found a lower state at 7 of their 183 stable charges (4%).", "definitions": "Couplings are for H = S·A·I, with the state's whole spin S, and include the sign of the isotope's magnetic moment. The isotropic part a is the contact term. The axial part b is half of the dipolar principal value of largest size, so an axial tensor has a + 2b along its axis and a − b across it. At g = 2, 28.0 MHz splits a line by 1 mT. Vzz is the electric field gradient's principal value of largest size, and η is |Vxx − Vyy|/|Vzz|. In the methods other than HSE06, b and Vzz are from the principal values whose axes lie nearest to HSE06's. An atom's spin is the net spin, in electrons, of all the space that is nearer to it than to any other atom, so a vacancy's is shared among its neighbours. The parts by angular momentum are those within its PAW sphere, which misses much of a diffuse orbital and can take in some of a neighbour's. Places are in Å from the defect's middle. They and the axes are in the Cartesian frame of the primitive cell below. A small v is a vacancy.", "notes": ["In the search this charge was never the lowest, at any Fermi level in the gap, so it would be seen only out of equilibrium, as after light or irradiation."], "structure_in_HSE06": {"in_words": "One Lu lies on a 7-fold site of Hf, with 7 O at 2.16 to 2.29 Å. One Lu lies on a 7-fold site of Hf, with 7 O at 2.15 to 2.32 Å. Those two atoms are 3.58 Å apart.", "atoms_as_element_x_y_z_spin": ["Lu -0.25 -1.16 1.34 0.00", "Lu 0.25 1.16 -1.34 0.00", "O 1.45 -0.50 -1.99 0.03", "O 1.65 -2.14 1.59 0.03", "O 2.11 2.23 -0.96 0.00", "O -0.45 2.64 -2.79 0.00", "O -0.88 -2.64 -0.16 0.00", "O 1.13 0.46 0.67 0.83", "O -1.34 -2.69 2.56 0.00", "O 0.60 -0.38 3.28 0.02", "O -1.82 0.09 2.38 0.00", "O -1.38 -0.03 -0.30 0.00", "O -0.88 2.69 -0.07 0.00", "O -0.90 0.02 -3.00 0.00"]}, "spin_on_all_atoms_by_element": {"HSE06": {"Hf": -0.02, "Lu": -0.01, "O": 1.02}, "DD-PBE0": {"Hf": -0.02, "Lu": 0.0, "O": 1.02}, "r²SCAN": {"Hf": -0.03, "Lu": 0.01, "O": 1.01}, "PBEsol": {"Hf": -0.03, "Lu": 0.02, "O": 1.01}}, "isotopes": {"¹⁷⁵Lu": {"I": "7/2", "γ/2π_MHz/T": 4.862, "Q_barn": 3.49, "natural_abundance_percent": 97.41, "tests_on_radicals": {"with pure d spin": "none", "with s-like spin": {"all_electron_a_in_HSE06_MHz": 5765, "VASP's_error_percent": {"HSE06": 9, "r²SCAN": 11, "PBEsol": 10}}, "VASP's_error_in_b_in_HSE06_percent": 13}}, "¹⁷O": {"I": "5/2", "γ/2π_MHz/T": -5.774, "Q_barn": -0.0256, "natural_abundance_percent": 0.038, "tests_on_radicals": {"with s-like spin": {"all_electron_a_in_HSE06_MHz": -275, "VASP's_error_percent": {"HSE06": 3, "r²SCAN": 15, "PBEsol": 6}}, "with pure p spin": {"all_electron_a_in_HSE06_MHz": -58.8, "VASP's_error_percent": {"HSE06": 5, "r²SCAN": 69, "PBEsol": 19}}, "VASP's_error_in_b_in_HSE06_percent": 2}}, "¹⁷⁷Hf": {"I": "7/2", "γ/2π_MHz/T": 1.728, "Q_barn": 3.37, "natural_abundance_percent": 18.6, "tests_on_radicals": {"with pure d spin": "none", "with s-like spin": {"all_electron_a_in_HSE06_MHz": 511, "VASP's_error_percent": {"HSE06": 10, "r²SCAN": 10, "PBEsol": 12}}, "VASP's_error_in_b_in_HSE06_percent": -7}}}, "about_the_shells": "No symmetry was imposed on the runs. The approximate point group has those of the crystal's operations that keep the nearby atoms within 0.07 Å (0.2 Å in a flexible network, if its bonds match), and the main spins and their couplings within 15%, in HSE06 or on a mesh if one was run. Spins and tensors are averaged over it, since the supercell and its k-point often have less symmetry than the defect. Where they split like nuclei by more than that, the group found is too low. A shell is the nuclei of one element that lie about as far from the defect's middle and whose principal values match within about 5% of the largest, by symmetry or by chance. Its values are their mean, and its place, neighbours and axis are those of one of them. Only the defect's own atoms, those with the most spin and the most strongly coupled are given, and none that lies nearly as close to the defect's image in the next cell. The values are for one frozen structure, whose spin can be gathered on fewer atoms than ESR finds. A real centre that hops or tunnels between like distortions shows their average, and one on another of the host's sites may differ.", "approximate_point_group": "C1", "shells": [{"nucleus": "¹⁷⁵Lu", "count": 1, "role": "the defect's own", "place_Å": "-0.25 -1.16 1.34", "from_the_nearest_atom_with_the_most_spin_Å": 2.23, "neighbours": "7 O at 2.16 to 2.29 Å", "spin_on_each_atom": {"HSE06": -0.002, "DD-PBE0": -0.001, "r²SCAN": 0.008, "PBEsol": 0.011}, "spin_in_its_sphere_in_HSE06": {"s": -0.001, "p": -0.001, "d": -0.006, "f": 0.004}, "isotropic_a_MHz": {"HSE06": -34.2, "DD-PBE0": -33.8, "r²SCAN": -24.8, "PBEsol": -22.0}, "axial_b_MHz": {"HSE06": -1.11, "DD-PBE0": -1.02, "r²SCAN": 1.87, "PBEsol": 2.36}, "principal_values_in_HSE06_MHz": [-36.5, -34.2, -32.1]}, {"nucleus": "¹⁷⁵Lu", "count": 1, "role": "the defect's own", "place_Å": "0.25 1.16 -1.34", "from_the_nearest_atom_with_the_most_spin_Å": 2.3, "neighbours": "7 O at 2.15 to 2.32 Å", "spin_on_each_atom": {"HSE06": -0.003, "DD-PBE0": -0.003, "r²SCAN": 0.007, "PBEsol": 0.01}, "spin_in_its_sphere_in_HSE06": {"s": -0.001, "p": -0.001, "d": -0.007, "f": 0.004}, "isotropic_a_MHz": {"HSE06": -29.1, "DD-PBE0": -28.8, "r²SCAN": -19.0, "PBEsol": -18.1}, "axial_b_MHz": {"HSE06": -0.8, "DD-PBE0": -0.67, "r²SCAN": 1.5, "PBEsol": 2.66}, "principal_values_in_HSE06_MHz": [-30.7, -29.0, -27.6]}, {"nucleus": "¹⁷O", "count": 1, "role": "the one with the most spin in HSE06", "place_Å": "1.13 0.46 0.67", "neighbours": "1 Hf at 2.10 Å and 2 Lu at 2.23 to 2.30 Å", "spin_on_each_atom": {"HSE06": 0.832, "DD-PBE0": 0.813, "r²SCAN": 0.695, "PBEsol": 0.519}, "spin_in_its_sphere_in_HSE06": {"s": 0.011, "p": 0.658}, "isotropic_a_MHz": {"HSE06": -42.6, "DD-PBE0": -40.1, "r²SCAN": -81.0, "PBEsol": -18.6}, "core's_part_of_a_in_HSE06_MHz": 103, "axial_b_MHz": {"HSE06": -122, "DD-PBE0": -120, "r²SCAN": -104, "PBEsol": -75.8}, "principal_values_in_HSE06_MHz": [-287, 79.9, 79.8], "axis_of_b_in_HSE06": "-0.47 0.71 0.52", "quadrupole_coupling_eQVzz/h_MHz": {"HSE06": -15.1, "DD-PBE0": -14.8, "r²SCAN": -12.6, "PBEsol": -8.83}, "η_in_HSE06": 0.18}, {"nucleus": "¹⁷O", "count": 1, "place_Å": "1.52 2.94 1.61", "from_the_nearest_atom_with_the_most_spin_Å": 2.68, "neighbours": "3 Hf at 2.05 to 2.15 Å", "spin_on_each_atom": {"HSE06": 0.071, "DD-PBE0": 0.077, "r²SCAN": 0.092, "PBEsol": 0.102}, "spin_in_its_sphere_in_HSE06": {"s": 0.002, "p": 0.065}, "isotropic_a_MHz": {"HSE06": -13.2, "DD-PBE0": -12.8, "r²SCAN": -17.1, "PBEsol": -8.01}, "core's_part_of_a_in_HSE06_MHz": 10.5, "axial_b_MHz": {"HSE06": -12.5, "DD-PBE0": -13.3, "r²SCAN": -15.4, "PBEsol": -15.9}, "principal_values_in_HSE06_MHz": [-38.2, -0.93, -0.5], "axis_of_b_in_HSE06": "0.41 0.91 0.03", "quadrupole_coupling_eQVzz/h_MHz": {"HSE06": -1.45, "DD-PBE0": -1.51, "r²SCAN": -1.62, "PBEsol": -1.57}, "η_in_HSE06": 0.69}, {"nucleus": "¹⁷⁷Hf", "count": 1, "place_Å": "2.88 1.60 0.88", "from_the_nearest_atom_with_the_most_spin_Å": 2.1, "neighbours": "7 O at 2.05 to 2.21 Å", "spin_on_each_atom": {"HSE06": -0.015, "DD-PBE0": -0.015, "r²SCAN": -0.015, "PBEsol": -0.011}, "spin_in_its_sphere_in_HSE06": {"s": -0.001, "p": -0.001, "d": -0.016}, "isotropic_a_MHz": {"HSE06": -21.2, "DD-PBE0": -20.7, "r²SCAN": -20.1, "PBEsol": -14.9}, "axial_b_MHz": {"HSE06": -0.81, "DD-PBE0": -0.77, "r²SCAN": -0.66, "PBEsol": -0.39}, "principal_values_in_HSE06_MHz": [-22.8, -21.0, -19.8], "axis_of_b_in_HSE06": "0.82 0.57 -0.06"}, {"nucleus": "¹⁷O", "count": 1, "place_Å": "1.45 -0.50 -1.99", "from_the_nearest_atom_with_the_most_spin_Å": 2.85, "neighbours": "2 Hf at 2.00 to 2.12 Å and 1 Lu at 2.15 Å", "spin_on_each_atom": {"HSE06": 0.034, "DD-PBE0": 0.037, "r²SCAN": 0.05, "PBEsol": 0.061}, "spin_in_its_sphere_in_HSE06": {"s": 0.001, "p": 0.032}, "isotropic_a_MHz": {"HSE06": -8.07, "DD-PBE0": -7.95, "r²SCAN": -11.2, "PBEsol": -6.55}, "core's_part_of_a_in_HSE06_MHz": 5.12, "axial_b_MHz": {"HSE06": -6.24, "DD-PBE0": -6.64, "r²SCAN": -8.59, "PBEsol": -9.55}, "principal_values_in_HSE06_MHz": [-20.6, -2.0, -1.65], "axis_of_b_in_HSE06": "-0.22 0.01 0.97", "quadrupole_coupling_eQVzz/h_MHz": {"HSE06": -1.15, "DD-PBE0": -1.17, "r²SCAN": -1.27, "PBEsol": -1.23}, "η_in_HSE06": 0.44}, {"nucleus": "¹⁷O", "count": 1, "place_Å": "1.65 -2.14 1.59", "from_the_nearest_atom_with_the_most_spin_Å": 2.81, "neighbours": "2 Hf at 2.00 to 2.09 Å and 1 Lu at 2.16 Å", "spin_on_each_atom": {"HSE06": 0.026, "DD-PBE0": 0.028, "r²SCAN": 0.039, "PBEsol": 0.048}, "spin_in_its_sphere_in_HSE06": {"s": 0.001, "p": 0.024}, "isotropic_a_MHz": {"HSE06": -5.38, "DD-PBE0": -5.4, "r²SCAN": -7.9, "PBEsol": -4.63}, "core's_part_of_a_in_HSE06_MHz": 3.81, "axial_b_MHz": {"HSE06": -4.75, "DD-PBE0": -5.15, "r²SCAN": -6.72, "PBEsol": -7.66}, "principal_values_in_HSE06_MHz": [-14.9, -0.69, -0.57], "axis_of_b_in_HSE06": "0.05 0.84 -0.54", "quadrupole_coupling_eQVzz/h_MHz": {"HSE06": 1.03, "DD-PBE0": 1.06, "r²SCAN": 1.15, "PBEsol": 1.14}, "η_in_HSE06": 0.19}, {"nucleus": "¹⁷O", "count": 1, "place_Å": "0.60 -0.38 3.28", "from_the_nearest_atom_with_the_most_spin_Å": 2.79, "neighbours": "2 Hf at 2.01 to 2.03 Å and 1 Lu at 2.25 Å", "spin_on_each_atom": {"HSE06": 0.019, "DD-PBE0": 0.021, "r²SCAN": 0.037, "PBEsol": 0.053}, "spin_in_its_sphere_in_HSE06": {"p": 0.018}, "isotropic_a_MHz": {"HSE06": -2.46, "DD-PBE0": -2.4, "r²SCAN": -5.1, "PBEsol": -2.61}, "core's_part_of_a_in_HSE06_MHz": 2.98, "axial_b_MHz": {"HSE06": -3.76, "DD-PBE0": -4.09, "r²SCAN": -6.41, "PBEsol": -8.47}, "principal_values_in_HSE06_MHz": [-9.98, 1.4, 1.2], "axis_of_b_in_HSE06": "-0.26 -0.58 0.78", "quadrupole_coupling_eQVzz/h_MHz": {"HSE06": 1.02, "DD-PBE0": 1.03, "r²SCAN": 1.16, "PBEsol": 1.15}, "η_in_HSE06": 0.54}], "agreement_between_methods": {"about": "Each is against HSE06. The overlap is 1 − Σ|s − s′|/Σ(|s| + |s′|) over all atoms, and is 1 where their spins are the same. The counts and the mean are over the shells above that have a principal value of 5 MHz or more in HSE06, and the mean is of the changes' sizes, in the principal value whose axis lies nearest to that of HSE06's largest. DD-PBE0 has nearly HSE06's share of exact exchange in this host, so their agreement is little test.", "DD-PBE0": {"overlap_of_the_atoms'_spins": 0.98, "shells_with_the_same_sign_of_a": "8 of 8", "same_strongest_shell": true, "mean_change_in_the_largest_principal_value_percent": 3}, "r²SCAN": {"overlap_of_the_atoms'_spins": 0.86, "shells_with_the_same_sign_of_a": "8 of 8", "same_strongest_shell": true, "mean_change_in_the_largest_principal_value_percent": 35}, "PBEsol": {"overlap_of_the_atoms'_spins": 0.69, "shells_with_the_same_sign_of_a": "8 of 8", "same_strongest_shell": true, "mean_change_in_the_largest_principal_value_percent": 43}}, "host_crystal": {"space_group": "P2_1/c", "primitive_cell_Å": ["5.1136 0.0000 -0.0068", "0.0000 5.1816 0.0000", "-0.8647 0.0000 5.2237"], "supercell_matrix": [[-1, 2, -1], [1, 2, 1], [2, -1, -1]], "nearest_image_Å": 12.4}, "run_times": ["a rough start in PBEsol or PBEsol+U, an HSE06 relaxation, and the couplings in HSE06 and then in the three other methods, in VASP (144 atoms): 9,844 s on 16 vCPUs (Intel Xeon)."]}